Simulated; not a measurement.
{"material": "amorphous Fe₇₁Ni₁₆B₁₃", "nominal_atomic_percent": {"B": 13.0, "Fe": 71.0, "Ni": 16.0}, "how_its_cells_were_made": "The learned potential PET-OMat-S 1.0 cooled 4 melts of about 100 atoms (starting temperature 2600 to 2800 K) at 70 to 77 K/ps, with its pressure corrected to DFT's, to 45% of their starting temperature, and then to 300 K in a few ps. VASP, in r²SCAN at one k-point, with collinear spin from a ferromagnetic start, then relaxed each glass's atoms and volume at 0 K. So fast a quench leaves more disorder than a real glass has, and the composition may really crystallise or unmix.", "cell": "Number 2 of 4. One cell's values scatter about the glass's.", "atoms_in_the_cell": {"B": 14, "Fe": 73, "Ni": 16}, "structure": {"method": "A learned potential's quench, relaxed in r²SCAN by VASP.", "cubic_cell_side_angstrom": 10.405, "positions_angstrom": {"B": [[4.27, 7.86, 5.72], [6.34, 1.04, 2.14], [9.21, 8.37, 1.63], [6.34, 8.67, 3.02], [2.13, 9.26, 9.7], [1.26, 3.24, 4.84], [3.83, 5.98, 0.78], [8.03, 0.31, 8.63], [1.16, 3.23, 6.63], [7.96, 1.55, 5.67], [9.18, 4.86, 5.95], [8.12, 7.55, 9.18], [0.74, 3.99, 9.47], [9.92, 3.08, 2.01]], "Fe": [[2.86, 9.3, 6.38], [2.14, 10.28, 4.09], [7.23, 7.66, 7.23], [1.04, 5.97, 8.79], [4.42, 6.41, 4.3], [9.36, 8.94, 8.14], [2.56, 4.89, 4.41], [3.2, 3.18, 6.04], [4.22, 4.52, 2.45], [4.77, 7.78, 7.74], [8.53, 6.0, 2.16], [6.43, 6.26, 8.99], [3.37, 9.54, 0.93], [4.75, 7.69, 10.17], [4.39, 7.47, 2.07], [9.62, 4.34, 3.74], [9.75, 2.74, 5.7], [7.92, 10.01, 2.23], [8.53, 9.44, 10.36], [3.58, 1.37, 7.65], [5.22, 9.79, 6.6], [0.29, 7.14, 2.32], [4.89, 1.05, 0.17], [2.18, 7.54, 4.66], [7.56, 3.54, 5.29], [7.45, 1.25, 0.16], [1.44, 3.79, 2.57], [5.8, 9.54, 1.23], [2.42, 4.58, 0.25], [9.29, 2.98, 9.89], [5.96, 5.41, 0.86], [6.7, 3.6, 9.59], [8.53, 5.44, 9.81], [3.9, 5.7, 9.03], [0.62, 9.4, 0.68], [6.3, 8.12, 5.12], [6.56, 9.15, 9.04], [9.28, 6.44, 7.54], [6.38, 6.63, 3.05], [3.04, 6.17, 6.61], [2.9, 2.37, 3.73], [7.68, 6.01, 5.05], [4.05, 9.77, 8.92], [0.12, 5.04, 0.94], [9.68, 1.06, 1.47], [5.55, 2.36, 3.71], [4.17, 3.13, 9.63], [2.38, 6.05, 2.4], [5.96, 1.17, 8.45], [4.34, 9.06, 3.95], [7.26, 7.58, 0.78], [0.96, 2.12, 8.33], [0.88, 5.12, 6.06], [0.02, 9.5, 3.14], [4.02, 0.87, 5.16], [6.45, 0.1, 4.22], [1.55, 1.27, 5.97], [7.5, 10.19, 6.67], [5.14, 4.25, 5.06], [9.95, 0.69, 9.47], [10.1, 6.63, 4.67], [6.78, 4.37, 3.17], [2.12, 7.25, 0.29], [8.1, 2.09, 3.2], [7.99, 2.3, 7.79], [5.1, 3.81, 7.57], [5.84, 2.91, 1.38], [8.35, 8.1, 3.52], [9.92, 7.34, 10.3], [5.91, 1.9, 6.16], [7.46, 4.71, 7.37], [1.0, 2.53, 0.52], [0.45, 9.5, 5.62]], "Ni": [[9.69, 0.69, 6.98], [8.89, 8.33, 5.77], [2.18, 8.55, 2.52], [0.32, 1.84, 3.62], [1.29, 9.99, 8.03], [5.56, 6.04, 6.53], [9.93, 4.08, 7.81], [2.56, 7.82, 8.43], [2.37, 4.06, 8.1], [2.33, 0.87, 9.9], [1.81, 0.71, 1.96], [4.3, 0.69, 2.59], [8.14, 3.78, 1.34], [0.84, 7.6, 6.88], [8.94, 0.21, 4.59], [3.27, 2.52, 1.33]]}}, "density": {"method": "The volume that VASP's r²SCAN gave after the learned potential's quench.", "known_error": "Against 31 measured amorphous metals it was 3% high on average, and its root-mean-square error in a change was 9%.", "g_per_cm3": 7.62}}